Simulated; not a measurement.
{"formula": "IrSe2F", "space_group": "P3m1", "property": "orbital make-up of the electronic states", "method": {"name": "r²SCAN+rVV10, with Löwdin's projections of the states", "program": "our DFT code", "known_error": "In our tests on 61 crystals, our DFT code and VASP agreed within 0.05 eV on a centre and 1 point on a share nine times in ten, but another choice of orbitals often changes a share by 10 to 60% of itself, and typically moves a centre by 0.1 eV, or by 0.3 for an early metal's d and 0.7 for a metal's p."}, "notes": ["Our DFT code projects the states on free atoms' orbitals, made orthogonal by Löwdin's method, and our own script averages over energy, so counts and shares are approximate.", "A shell's centre is the mean energy of the middle 80% of its filled states, over all its element's atoms, and its marks are the means around their 10% and 90% points. Its count includes its share of the bonds, so a formally empty shell has one too.", "What a shell has below the lowest energy that is counted, as in the 2s bands of N, O and F, is left out, so its count can be short.", "Energies are from the valence-band top, and states are counted down to −12 eV. A shell may have gaps between its marks, so its centre is a mean and needn't be a level. Weight in a distant band can pull a mark far out, and the centre too.", "The shares of the highest filled and the lowest empty state are means over any states that are degenerate with them. Those within 0.3 eV can differ, since a flatter band nearby can outweigh that state.", "The rest of the states lies in shells that aren't named, such as most elements' outer s, or in no orbital, as between the atoms. Most metals' empty p shells aren't projected on, so their neighbours' counts and shares take in part of that weight.", "These states are calculated without spin–orbit coupling, which would split Ir 5d and Se 4p.", "The remaining notes are on the crystal's structure and ground state.", "In our tests on compounds of Rh, Ir, Pd, Pt or Au with oxygen or a halogen, the gap in r²SCAN+rVV10 was typically 30 to 50% narrower than HSE06's, which may itself be too wide.", "With spin–orbit coupling a gap in r²SCAN+rVV10 is usually too narrow, so it needn't be nearer the real one than the gap without."], "values": {"filled_shells": {"Ir 5d": {"electrons_per_atom": 7.7, "centre_eV": -2.71, "lower_mark_eV": -5.6, "upper_mark_eV": -0.9}, "Se 4p": {"electrons_per_atom": 3.8, "centre_eV": -3.65, "lower_mark_eV": -7.0, "upper_mark_eV": -0.5}, "F 2p": {"electrons_per_atom": 5.4, "centre_eV": -5.24, "lower_mark_eV": -7.4, "upper_mark_eV": -3.2}}, "shares_within_0.3_eV_of_the_valence_band_top_percent": {"Se 4p": 68, "Ir 5d": 26, "F 2p": 3, "the rest": 3}, "shares_within_0.3_eV_of_the_conduction_band_bottom_percent": {"Ir 5d": 42, "Se 4p": 36, "F 2p": 9, "the rest": 13}, "shares_of_the_highest_filled_state_percent": {"Se 4p": 62, "Ir 5d": 32, "F 2p": 3, "the rest": 3}, "shares_of_the_lowest_empty_state_percent": {"Ir 5d": 49, "Se 4p": 33, "F 2p": 7, "the rest": 12}}, "structure": {"cell": {"a": 3.787, "c": 6.425}, "sites": [["Ir", "1a", 0, 0, 0], ["Se", "1b", "1/3", "2/3", 0.1526], ["Se", "1c", "2/3", "1/3", 0.791], ["F", "1b", "1/3", "2/3", 0.4328]], "relaxed_in": "r²SCAN+rVV10", "starting_structure": "a calculated one from the Alexandria database"}, "ground_state": {"method": "r²SCAN+rVV10", "program": "our DFT code", "energy_above_hull_meV_per_atom": 139, "magnetic_order": "none"}, "run_times": {"this_property": ["Our DFT code, r²SCAN+rVV10 single point with density of states (4 atoms, 256 k-points, 2,601-point k-mesh for the density of states): 22 s on 4 vCPUs (AMD EPYC)."]}}